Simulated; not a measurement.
{"formula": "Ca6PtBi2", "space_group": "P-62m", "property": "Bader charges", "method": {"name": "r²SCAN+rVV10, with Bader's analysis of the density", "program": "our DFT code", "known_error": "In our tests on over 100 crystals, our DFT code's and VASP's mean charges of an element differed by 0.01 e in the median, and by about 0.3 e at most, in perchlorates, where our DFT code's match a calculation with all the electrons."}, "notes": ["Sites are numbered by element in the order of the structure's list, and are given only where an element's atoms differ by 0.05 e or more.", "A Bader charge is not an oxidation state: in a salt it's usually smaller, and in an alloy it also counts how the atoms share the space.", "Our own script averages the atoms' charges, and gives any maximum of the density on a bond between two like atoms of a non-metal or metalloid to those atoms.", "Electrons between the atoms, as in an electride, count as an atom's unless the density has a maximum there.", "The values leave out spin–orbit coupling."], "caution": "The crystal's structure or ground state is in some doubt; see the notes after the results.", "structure": {"cell": {"a": 8.337, "c": 4.509}, "sites": [["Ca", "3f", 0.4003, 0, 0], ["Ca", "3g", 0.7592, 0, 0.5], ["Pt", "1a", 0, 0, 0], ["Bi", "2d", "1/3", "2/3", 0.5]], "relaxed_in": "r²SCAN+rVV10", "starting_structure": "a calculated one from the Alexandria database"}, "values": {"mean_charges_e": {"Ca": 1.3, "Pt": -3.37, "Bi": -2.21}, "charges_of_unlike_sites_e": {"Ca1": 1.34, "Ca2": 1.26}, "mean_basin_volumes_Å3": {"Ca": 16.7, "Pt": 58.2, "Bi": 56.5}}, "ground_state": {"method": "r²SCAN+rVV10", "program": "our DFT code", "energy_above_hull_meV_per_atom": 50, "magnetic_order": "ferromagnetic", "kind_of_order_is_decided_in_this_method": false}, "notes_on_the_results": {"notes": ["The remaining notes are on the crystal's structure and ground state.", "The magnetic order is undecided, since a rougher run with opposed spins, which are slight within the atomic spheres, ended near or below parallel spins and wasn't followed up. DFT often gives a metal weak moments that the real one lacks, so this one's may not be real."]}, "run_times": {"this_property": ["Our DFT code, r²SCAN+rVV10 single point with Bader charges (9 atoms, 396 k-points, spin-polarised): 41 s on 16 vCPUs (AMD EPYC)."]}}